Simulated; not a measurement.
{"formula": "La2IrPt3Al4", "space_group": "P-4m2", "property": "Mössbauer parameters", "of": {"nucleus": "193Ir"}, "method": {"name": "r²SCAN", "program": "dft", "known_error": "These runs use's own PAW data, which differ from the ground state's."}, "notes": ["Spin–orbit coupling is left out, which can move the gradients at and beside Ir and Pt. In our tests it moved some heavy elements' by next to nothing, and Bi's in Bi₂Se₃ by over half.", "The line was fitted to shifts from −2.26 to +0.26 mm/s, so one outside that range may be further off."], "structure": {"cell": {"a": 4.295, "c": 10.428}, "sites": [["La", "2g", 0, 0.5, 0.2474], ["Ir", "1a", 0, 0, 0], ["Pt", "1b", 0.5, 0.5, 0], ["Pt", "2g", 0, 0.5, 0.6332], ["Al", "1c", 0.5, 0.5, 0.5], ["Al", "1d", 0, 0, 0.5], ["Al", "2g", 0, 0.5, 0.8767]], "relaxed_in": "r²SCAN", "starting_structure": "a calculated one from the Alexandria database"}, "values": {"sites": {"Ir": {"isomer_shift_mm_per_s": 0.31, "quadrupole_splitting_mm_per_s": 1.22, "Vzz_1e21_V_per_m2": 7.92, "asymmetry": 0, "Vzz_axis": "along c"}}}, "ground_state": {"method": "r²SCAN", "program": "dft", "energy_above_hull_meV_per_atom": 9, "magnetic_order": "none"}, "notes_on_the_results": {"notes": ["The parameters are for atoms at rest. Velocities are for the γ ray of 73 keV. The splitting has the sign of eQVzz, for the ground level's tabulated quadrupole moment Q of +751 mb (Stone, IAEA, INDC(NDS)-0833, 2021).", "By Löwdin's projections in the DFT code, Ir's d orbitals hold 8.16 electrons, and dxy + dx²−y² − (dxz + dyz)/2 − dz² is −0.15, with z along the axis of Vzz. These counts move charge from anions to cations, so they compare only between sites with like neighbours, and to about 0.03 electron. A positive imbalance makes Vzz more positive, but uneven p orbitals, which aren't counted, often outweigh it.", "The isomer shift is against Ir metal, from the density at the nucleus by a straight line that is fitted to the measured shifts of 7 sites. So few sites make the known error itself unsure, and five of them are complex ions, which we calculated in salts of our own choice."]}, "run_times": {"this_property": ["r²SCAN single point with electric field gradients (10 atoms, 2,000 k-points): 3.8 min on 4 vCPUs (Intel Xeon).", "r²SCAN single point with electric field gradients on a coarser k-mesh as a check (10 atoms, 968 k-points): 53 s on 4 vCPUs (Intel Xeon).", "r²SCAN single point (10 atoms, 432 k-points): 31 s on 4 vCPUs (AMD EPYC).", "Together these used 21 vCPU-minutes."]}}